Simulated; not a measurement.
{"formula": "La2MgPdO6", "space_group": "R-3", "property": "band gap under pressure", "method": {"name": "r²SCAN, from cells of slightly less and more volume with the shape and atoms relaxed, at 0 K", "program": "dft", "known_error": "In our tests of r²SCAN on nine mostly stiff crystals without moments, the gap's dE/d ln V was on average 1.0 eV from the measured one and its dE/dP 7 meV per GPa, though a soft crystal's error per GPa can be many times that."}, "notes": ["The remaining notes are on the crystal's structure and ground state.", "In our tests on compounds of Rh, Ir, Pd, Pt or Au with oxygen or a halogen, the gap in r²SCAN was typically 30 to 50% narrower than HSE06's, which may itself be too wide."], "caution": "Some of these results are doubtful; see the notes after them.", "values": {"gap_slope_with_pressure_meV_per_GPa": 18.7, "gap_slope_with_log_volume_eV": -3.0, "least_direct_gap_slope_with_log_volume_eV": -3.0, "hydrostatic_bulk_modulus_GPa": 160}, "structure": {"cell": {"a": 5.637, "c": 13.355}, "sites": [["La", "6c", 0, 0, 0.251], ["Mg", "3a", 0, 0, 0], ["Pd", "3b", 0, 0, 0.5], ["O", "18f", 0.0054, 0.4289, 0.2499]], "relaxed_in": "r²SCAN", "starting_structure": "a calculated one from the Open Quantum Materials Database"}, "ground_state": {"method": "r²SCAN", "program": "dft", "energy_above_hull_meV_per_atom": 7, "band_gap_eV": 2.17, "magnetic_order": "none"}, "notes_on_the_results": {"notes": ["With 2% less and more volume (steps of 0.02 in ln V), and the shape and atoms relaxed, the pressure changes by +3.36 and −3.06 GPa, which is a bulk modulus of 160 GPa. Each 1% of volume changes a by 0.31% and c by 0.37%.", "The r²SCAN gap changes by +61 meV when squeezed and by −59 meV when stretched, so dE/d ln V is −3.00 eV and dE/dP is 18.7 meV per GPa.", "The gap stays direct, so the least direct gap has nearly the same slope.", "Its elastic constants didn't settle whether the structure is mechanically stable, and these results are for it with its symmetry kept.", "The remaining notes are on the crystal's structure and ground state.", "The crystal lies 7 meV per atom above another structure of this formula, one from Alexandria in space group P2_1/c."]}, "run_times": {"this_property": ["r²SCAN relaxation in a fixed cell, 5 runs (10 atoms, 7×7×7 k-mesh): from 6 s (1 step) to 10 s (4 steps) on 16 vCPUs (AMD EPYC), summing to 41 s.", "r²SCAN single point with band energies, 3 runs (10 atoms, bands at 47 k-points): from 9 s (4×4×4 k-mesh) to 12 s (80 k-points) on 4 vCPUs (AMD EPYC), summing to 30 s.", "Together these used 13 vCPU-minutes."]}}